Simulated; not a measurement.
{"material": "amorphous SiO₂/largely crystalline HfO₂ with an oxide layer of 50% Ba and 50% Rb", "family": "dipole layers between amorphous silica and largely crystalline hafnia", "design": {"dopant": "Ba", "codopant": "Rb", "share": 50}, "added_cations_1e14_per_cm2": {"Ba": 3.63, "Rb": 3.63}, "method": "Learned potentials made this structure. NEP89 quenched the two films, and PET-MAD relaxed them, and then, with every mass set to 25 u, melted the middle of the stack at 5000 K, held it at 3200 K for 4.5 ps, cooled it to 1400 K in 9 ps and then to 100 K, and relaxed it. r²SCAN at 500 eV (PAW, Γ point, dipole correction) then relaxed it for up to 12 steps, towards 0.12 eV/Å. Atoms tagged 0 stayed where the potentials put them, and those tagged 2 moved as one body. The undoped stacks' and crystalline oxides' values were calculated beforehand in the DFT code, with the same PAW files. A threshold shift is the vacuum step of a blank, which is the same stack with a layer of HfO₂, less this stack's.", "check_against_measurements": "This method missed its check: for six elements, differences between mean shifts were 0.32 V off, where 0.25 was allowed and predicting no change gives 0.44. That supports a large change's direction, and not its size. The other quantities are unchecked. No measured shift was compared for Ba. No measured shift was compared for Rb.", "limits": "There is no silicon channel, gate metal or fixed charge, and the layer was put at the interface by hand. The potentials have no explicit long-range electrostatics. PET-MAD's energies favour large dipoles more than r²SCAN's do, so it probably exaggerates differences between layers. The slab's free faces can set its gap. The melt's height is fixed by an assumed volume for each oxide, which the added thickness mostly repeats.", "note": "This is one small glass. Its step scatters from glass to glass by 0.6 to 1.2 V, depending on the layer, so only the mean of many is a prediction. A state's shares are as the DFT code divides it among the atoms, and another division would give other shares.", "zero_of_the_shifts": "The blank only adds HfO₂ to HfO₂, which should shift nothing, yet its vacuum step lies 0.26 ± 0.05 V from that of the stack with no layer, for an unknown cause. So the zero of these shifts is unsure by about that much, and those from the blank were mostly more negative than the measured ones.", "threshold_shift_of_all_cells_V": {"mean": -1.64, "standard_error": 0.106, "cells": 126, "mean_from_the_stack_with_no_layer": -1.378}, "r2SCAN": {"vacuum_step_hafnia_less_silica_eV": -1.486, "slab_gap_eV": 3.06, "highest_filled_state_shares": {"Si": 0.05, "O": 0.94, "Hf": 0.0, "Rb": 0.0, "Ba": 0.0}, "lowest_empty_state_shares": {"Si": 0.01, "O": 0.46, "Hf": 0.12, "Rb": 0.18, "Ba": 0.23}, "threshold_shift_V": -0.04, "largest_force_left_eV_per_angstrom": 0.085, "dopants": {"Ba": {"effective_coordination_number": 5.37, "oxygen_bond_angstrom": 2.667, "share_of_its_oxygens_on_Si": 0.62, "share_of_its_oxygens_on_Hf": 0.38}, "Rb": {"effective_coordination_number": 5.17, "oxygen_bond_angstrom": 2.871, "share_of_its_oxygens_on_Si": 0.85, "share_of_its_oxygens_on_Hf": 0.15}}, "Si_O_Si_bridges": 45, "oxygens_on_one_Si": 7, "O_O_bonds": 0}, "structure_from_the_learned_potentials": {"cell_angstrom": [10.5, 10.5, 30.0], "elements": "Si Si O O Si O Si O Si Si O O O O O O Si O O Si O O Si O O O O O Si O O O O Si O O Si Si O O Si O Si Si O O Si Si O O O O O O Si O O O O O O O Si O O Si O Si Si O O Si O O O Hf Hf O Hf Hf O Hf Hf O O O O O O Hf O O O O O O O O O Hf Hf O O O Hf Hf O O O Hf O O O O Hf O Hf O O Hf Hf O Hf Hf Hf Hf O O O O O Hf O Hf O O O O O Hf O O O Hf O Rb Ba Ba Rb Rb Ba O O O O O Rb Ba", "tags": "10101111000111100010000110110000000110011110001110101001110001100001000111221222111212212211122122212112111212222121112212112121112222112121112211111111111111", "positions_angstrom": [[0.886, 3.701, 13.019], [3.743, 7.962, 6.374], [10.499, 7.527, 12.802], [6.683, 7.696, 8.269], [9.746, 6.272, 12.025], [1.303, 7.934, 9.667], [5.592, 5.859, 14.831], [2.731, 5.678, 9.466], [7.82, 4.75, 7.427], [2.595, 2.684, 7.704], [5.491, 1.182, 6.541], [0.661, 0.9, 10.774], [6.754, 4.298, 12.098], [4.223, 1.543, 10.639], [6.066, 10.174, 10.748], [7.615, 5.301, 8.946], [2.109, 6.927, 8.684], [10.08, 1.79, 8.54], [6.249, 6.617, 10.737], [6.416, 6.373, 9.154], [4.412, 10.348, 8.503], [3.906, 3.559, 8.023], [4.159, 0.345, 6.966], [8.844, 9.648, 13.403], [6.552, 6.572, 15.882], [9.396, 4.462, 7.264], [4.581, 2.979, 12.932], [2.205, 3.687, 12.021], [6.806, 7.455, 6.658], [1.114, 6.364, 7.552], [6.284, 1.548, 9.037], [2.072, 2.208, 9.14], [2.573, 7.153, 5.522], [4.028, 4.717, 9.144], [5.128, 5.672, 8.491], [10.234, 3.302, 10.518], [10.168, 8.015, 9.77], [6.64, 1.864, 7.472], [7.368, 5.939, 6.402], [6.984, 2.029, 13.459], [1.189, 0.982, 12.309], [10.414, 4.925, 12.498], [10.044, 9.101, 12.53], [9.496, 8.738, 6.73], [3.752, 9.564, 6.074], [1.523, 3.654, 7.03], [3.583, 2.737, 11.628], [0.557, 2.212, 9.769], [4.232, 4.024, 10.596], [0.493, 5.216, 5.334], [1.114, 4.09, 14.544], [6.892, 3.44, 7.195], [2.731, 1.344, 12.492], [9.544, 8.254, 8.291], [1.056, 6.641, 5.96], [9.756, 6.58, 10.429], [9.725, 9.126, 10.886], [0.244, 2.142, 13.034], [3.296, 7.754, 7.939], [2.926, 1.389, 6.813], [8.011, 1.134, 7.074], [0.897, 9.979, 12.88], [6.109, 3.347, 13.29], [10.473, 7.84, 5.777], [5.292, 7.533, 6.042], [9.605, 1.288, 7.046], [10.063, 10.273, 6.664], [5.188, 0.561, 9.786], [0.107, 3.94, 6.326], [7.954, 8.522, 6.187], [10.096, 2.412, 5.938], [6.74, 5.93, 12.119], [6.269, 0.634, 19.116], [8.74, 9.602, 20.122], [1.998, 4.088, 22.849], [8.718, 0.587, 24.23], [7.169, 2.509, 18.979], [4.716, 7.592, 22.655], [3.471, 0.589, 24.24], [6.132, 2.338, 23.13], [8.356, 7.449, 18.892], [2.047, 9.306, 19.472], [1.81, 2.541, 19.074], [9.969, 4.091, 22.644], [0.627, 2.465, 20.957], [9.968, 0.59, 22.648], [4.767, 2.342, 24.606], [3.356, 5.832, 20.892], [4.717, 0.593, 22.652], [0.885, 5.839, 23.13], [0.557, 4.277, 18.99], [6.984, 9.368, 17.059], [8.697, 2.206, 20.291], [9.966, 7.59, 22.645], [1.997, 7.591, 22.85], [5.736, 6.477, 13.262], [10.015, 2.342, 24.604], [7.575, 9.34, 24.654], [7.575, 5.835, 24.659], [7.076, 9.179, 18.98], [6.132, 9.339, 23.132], [5.862, 4.151, 18.962], [7.97, 2.121, 17.266], [2.324, 2.339, 24.666], [9.734, 7.645, 20.451], [9.982, 0.633, 20.584], [3.439, 2.181, 20.325], [2.326, 9.34, 24.665], [0.892, 0.537, 19.178], [3.47, 7.589, 24.242], [7.247, 0.589, 22.839], [4.717, 4.096, 22.655], [1.997, 0.589, 22.852], [5.816, 7.484, 18.98], [0.884, 2.339, 23.134], [5.865, 2.401, 20.973], [7.159, 5.849, 19.41], [5.874, 5.836, 20.997], [10.016, 9.335, 24.605], [8.721, 7.585, 24.231], [9.709, 4.132, 20.507], [7.574, 2.336, 24.653], [4.663, 0.513, 20.415], [4.51, 7.57, 20.589], [0.883, 9.338, 23.133], [1.945, 5.886, 19.485], [7.247, 4.089, 22.84], [0.598, 9.293, 21.046], [8.397, 4.318, 18.888], [3.581, 10.391, 18.744], [7.244, 7.587, 22.846], [3.47, 4.089, 24.241], [10.016, 5.836, 24.602], [8.72, 4.086, 24.229], [0.597, 5.866, 21.002], [1.506, 2.354, 17.224], [4.767, 5.84, 24.616], [5.901, 9.243, 20.9], [2.324, 5.84, 24.661], [4.502, 3.998, 20.487], [6.034, 4.263, 14.649], [8.592, 5.884, 20.86], [4.769, 9.342, 24.611], [6.13, 5.837, 23.138], [0.673, 7.61, 19.038], [4.785, 10.054, 12.924], [7.827, 0.557, 15.34], [8.23, 1.514, 11.118], [8.945, 7.54, 15.712], [3.46, 3.415, 15.723], [4.632, 8.081, 16.769], [3.142, 7.532, 18.945], [8.221, 6.394, 12.551], [4.06, 6.142, 15.194], [3.076, 4.26, 18.929], [3.329, 9.27, 20.98], [2.885, 6.342, 12.482], [10.051, 3.594, 16.505]]}, "structure_after_r2SCAN": {"cell_angstrom": [10.5, 10.5, 30.0], "elements": "Si Si O O Si O Si O Si Si O O O O O O Si O O Si O O Si O O O O O Si O O O O Si O O Si Si O O Si O Si Si O O Si Si O O O O O O Si O O O O O O O Si O O Si O Si Si O O Si O O O Hf Hf O Hf Hf O Hf Hf O O O O O O Hf O O O O O O O O O Hf Hf O O O Hf Hf O O O Hf O O O O Hf O Hf O O Hf Hf O Hf Hf Hf Hf O O O O O Hf O Hf O O O O O Hf O O O Hf O Rb Ba Ba Rb Rb Ba O O O O O Rb Ba", "tags": "10101111000111100010000110110000000110011110001110101001110001100001000111221222111212212211122122212112111212222121112212112121112222112121112211111111111111", "positions_angstrom": [[0.95, 3.635, 12.939], [3.743, 7.962, 6.374], [10.585, 7.465, 12.739], [6.683, 7.696, 8.269], [9.813, 6.211, 11.972], [1.322, 7.95, 9.656], [5.835, 5.689, 14.868], [2.729, 5.672, 9.466], [7.82, 4.75, 7.427], [2.595, 2.684, 7.704], [5.491, 1.182, 6.541], [0.742, 0.846, 10.766], [6.844, 4.233, 12.024], [4.225, 1.514, 10.611], [6.074, 10.135, 10.715], [7.615, 5.301, 8.946], [2.109, 6.927, 8.684], [10.08, 1.79, 8.54], [6.266, 6.59, 10.75], [6.416, 6.373, 9.154], [4.412, 10.348, 8.503], [3.906, 3.559, 8.023], [4.159, 0.345, 6.966], [8.916, 9.556, 13.366], [6.897, 6.378, 15.837], [9.396, 4.462, 7.264], [4.655, 2.967, 12.869], [2.23, 3.612, 11.899], [6.806, 7.455, 6.658], [1.114, 6.364, 7.552], [6.284, 1.548, 9.037], [2.072, 2.208, 9.14], [2.573, 7.153, 5.522], [4.028, 4.717, 9.144], [5.128, 5.672, 8.491], [10.244, 3.216, 10.582], [10.192, 7.987, 9.746], [6.64, 1.864, 7.472], [7.368, 5.939, 6.402], [7.022, 1.876, 13.292], [1.262, 0.925, 12.305], [10.464, 4.874, 12.493], [10.125, 9.035, 12.493], [9.496, 8.738, 6.73], [3.752, 9.564, 6.074], [1.523, 3.654, 7.03], [3.632, 2.715, 11.584], [0.572, 2.17, 9.782], [4.279, 4.014, 10.576], [0.493, 5.216, 5.334], [1.341, 4.06, 14.425], [6.892, 3.44, 7.195], [2.793, 1.314, 12.518], [9.544, 8.254, 8.291], [1.056, 6.641, 5.96], [9.815, 6.534, 10.379], [9.749, 9.094, 10.868], [0.315, 2.073, 13.055], [3.296, 7.754, 7.939], [2.926, 1.389, 6.813], [8.011, 1.134, 7.074], [0.966, 9.915, 12.86], [6.218, 3.249, 13.185], [10.473, 7.84, 5.777], [5.292, 7.533, 6.042], [9.605, 1.288, 7.046], [10.063, 10.273, 6.664], [5.198, 0.54, 9.771], [0.107, 3.94, 6.326], [7.954, 8.522, 6.187], [10.096, 2.412, 5.938], [6.812, 5.862, 12.093], [6.822, 0.631, 19.047], [9.303, 9.607, 19.995], [2.541, 4.088, 22.77], [9.261, 0.587, 24.152], [7.697, 2.513, 18.919], [5.26, 7.592, 22.577], [4.014, 0.589, 24.162], [6.675, 2.338, 23.052], [8.897, 7.441, 18.807], [2.603, 9.301, 19.407], [2.32, 2.55, 19.011], [10.512, 4.091, 22.566], [1.168, 2.467, 20.882], [10.511, 0.59, 22.57], [5.31, 2.342, 24.528], [3.898, 5.826, 20.813], [5.26, 0.592, 22.574], [1.428, 5.839, 23.052], [1.084, 4.292, 18.931], [7.479, 9.348, 16.969], [9.256, 2.192, 20.193], [10.509, 7.59, 22.567], [2.54, 7.591, 22.772], [5.851, 6.337, 13.303], [10.558, 2.341, 24.526], [8.118, 9.34, 24.576], [8.118, 5.835, 24.581], [7.614, 9.172, 18.889], [6.675, 9.339, 23.054], [6.391, 4.154, 18.902], [8.458, 2.151, 17.191], [2.868, 2.339, 24.587], [10.282, 7.647, 20.356], [10.53, 0.622, 20.508], [3.985, 2.16, 20.232], [2.869, 9.34, 24.586], [1.463, 0.524, 19.134], [4.013, 7.589, 24.164], [7.79, 0.589, 22.76], [5.26, 4.096, 22.576], [2.54, 0.589, 22.774], [6.353, 7.486, 18.896], [1.428, 2.338, 23.055], [6.405, 2.4, 20.899], [7.694, 5.851, 19.34], [6.418, 5.847, 20.925], [10.56, 9.335, 24.526], [9.264, 7.585, 24.153], [10.246, 4.138, 20.442], [8.117, 2.336, 24.575], [5.212, 0.507, 20.33], [5.06, 7.568, 20.512], [1.427, 9.338, 23.055], [2.495, 5.879, 19.407], [7.79, 4.089, 22.762], [1.14, 9.281, 20.973], [8.926, 4.314, 18.837], [4.156, 10.354, 18.654], [7.787, 7.587, 22.768], [4.013, 4.089, 24.163], [10.559, 5.836, 24.523], [9.263, 4.086, 24.151], [1.144, 5.871, 20.925], [1.894, 2.32, 17.194], [5.31, 5.84, 24.538], [6.457, 9.234, 20.821], [2.867, 5.84, 24.583], [5.033, 3.987, 20.404], [6.231, 4.092, 14.596], [9.133, 5.892, 20.785], [5.312, 9.341, 24.532], [6.673, 5.836, 23.059], [1.22, 7.605, 18.957], [4.909, 10.157, 12.972], [8.182, 0.643, 15.236], [8.269, 1.246, 11.017], [9.212, 7.504, 15.548], [3.685, 3.219, 15.528], [5.112, 8.062, 16.7], [3.692, 7.531, 18.888], [8.293, 6.35, 12.493], [4.339, 5.983, 15.353], [3.606, 4.241, 18.86], [3.877, 9.283, 20.915], [3.023, 6.2, 12.603], [10.468, 3.695, 16.522]]}, "run_times": ["melt and quench of 2 cells with the learned potential PET-MAD, 64 runs (158 atoms): 2,030 to 7,822 s each on 4 vCPUs (AMD EPYC, Intel Xeon).", "r²SCAN relaxation, 126 runs (158 atoms): 132 to 1,208 s each on 16 vCPUs (AMD EPYC, Intel Xeon).", "HSE06 single point, 4 runs (158 atoms): 403 to 913 s each on 16 vCPUs (AMD EPYC, Intel Xeon)."]}